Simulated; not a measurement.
{"formula": "Ca5ZnGa4", "space_group": "P4/mmm", "property": "electric field gradients and quadrupole couplings", "method": {"name": "r²SCAN", "program": "dft", "known_error": "In our tests on 74 crystals, 83 quadrupole couplings of various elements lay typically 10% from the measured ones, and within 25% four times in five, though small ones can be far off."}, "notes": ["The gradients are for atoms at rest. Vzz is the tensor's principal value of largest size. A coupling is the size of eQVzz/h, for the isotope's tabulated quadrupole moment Q (Stone, IAEA, INDC(NDS)-0833, 2021). A site's number counts its element's sites in the structure's order."], "caution": "Some of these results are doubtful; see the notes after them.", "values": {"sites": {"Ca1": {"Vzz_1e21_V_per_m2": -0.03}, "Ca2": {"Vzz_1e21_V_per_m2": 0.09, "asymmetry": 0.0, "isotope": "43Ca", "quadrupole_coupling_size_MHz": 0.09, "highest_NQR_line_MHz": 0.019}, "Ca3": {"Vzz_1e21_V_per_m2": -0.2, "asymmetry": 0.0, "isotope": "43Ca", "quadrupole_coupling_size_MHz": 0.197, "highest_NQR_line_MHz": 0.042}, "Zn": {"Vzz_1e21_V_per_m2": 1.09, "asymmetry": 0.0, "isotope": "67Zn", "quadrupole_coupling_size_MHz": 3.21, "highest_NQR_line_MHz": 0.962}, "Ga1": {"Vzz_1e21_V_per_m2": 0.3, "asymmetry": 0.0, "Vzz_axis": "along c", "isotope": "69Ga", "quadrupole_coupling_size_MHz": 1.25, "highest_NQR_line_MHz": 0.626}, "Ga2": {"Vzz_1e21_V_per_m2": -1.19, "asymmetry": 0.0, "Vzz_axis": "along c", "isotope": "69Ga", "quadrupole_coupling_size_MHz": 4.91, "highest_NQR_line_MHz": 2.46}}}, "structure": {"cell": {"a": 3.649, "c": 18.264}, "sites": [["Ca", "1a", 0, 0, 0], ["Ca", "2g", 0, 0, 0.1993], ["Ca", "2g", 0, 0, 0.3991], ["Zn", "1d", 0.5, 0.5, 0.5], ["Ga", "2h", 0.5, 0.5, 0.1], ["Ga", "2h", 0.5, 0.5, 0.299]], "relaxed_in": "r²SCAN", "starting_structure": "a calculated one from the Alexandria database"}, "ground_state": {"method": "r²SCAN", "program": "dft", "energy_above_hull_meV_per_atom": 60, "magnetic_order": "none"}, "notes_on_the_results": {"notes": ["At Ga1, a coarser mesh of k-points changes the gradient by 16%.", "By Löwdin's projections, Ga1's p orbital along the axis of Vzz holds 0.76 electrons, and the two across it 0.77 each on average; Ga2's p orbital along the axis of Vzz holds 0.87 electrons, and the two across it 0.77 each on average. These counts move charge from anions to cations, so they compare only between sites with like neighbours, and to about 0.03 electron. In our tests an imbalance of under 0.2 electron followed the gradient poorly.", "At Ca1, Ca2, Ca3 and Zn, a coarser mesh of k-points may change the gradient by up to a quarter, or by 0.04 × 10²¹ V/m² where it is small.", "At Ca1 the asymmetry comes out as 0.00, and 43Ca's coupling and highest NQR line as 0.031 and 0.007 MHz. Only Vzz is given as a value, and it shows only that the gradient is near zero, since in a metal so small a one may be mostly the k-mesh's noise."]}, "run_times": {"this_property": ["r²SCAN single point with electric field gradients, 2 runs (10 atoms): 12 s (784 k-points) and 14 s (1,536 k-points) on 16 vCPUs (AMD EPYC).", "r²SCAN single point (10 atoms, 392 k-points): 28 s on 4 vCPUs (AMD EPYC).", "Together these used 8.8 vCPU-minutes."]}}